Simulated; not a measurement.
{"series": "the P vacancy in a stack of In₀.₅Ga₀.₅P on GaAs(001), by its depth at interface 1, the (001) interface of GaAs under In₀.₅Ga₀.₅P", "what_changes": "its depth, and with it the local bonds and strain, and the potential of any built-in field, which in a glass is an accident of this small cell", "about": "These values are gathered from the members' own records, and the series may have further members that aren't given here. A pair of members is compared in the methods that have both. The methods disagree on it if two put it in opposite orders, each by more than any stated margin, and it's otherwise too close to tell if one is within that margin. Signs are counted likewise. A percentage is null where the mean size is within the margin. Agreement between methods doesn't show that they're right.", "quantities": [{"quantity": "the level +1/0, in eV over the valence edge of GaAs", "methods_and_checks": ["Plane-wave PAW DFT, with waves that fade out about a cutoff of 510 eV and end at 561, the one k-point (¼, ¼, ¼) and 0.01 eV of Gaussian smearing. The meta-GGA r²SCAN and the screened hybrid HSE06 each relaxed all the atoms, at a fixed lattice. Each cell is a periodic stack of 200 to 350 atoms or so, and a charge's images are corrected for in a model of layered dielectrics. Each charge has the lowest form that a search found near that site with the charge kept at the defect. Where a level lies outside the stack's gap, one of its charges is only metastable, and may lie several eV over a form that gives its carrier to the bands. A layer's band edges are calculated apart, in the same functional on a k-mesh, and lined up by the potential at its inner atoms. They are the bulk material's, and lack a thin layer's confinement, though a monolayer's are those of the lone sheet. A crystal's have r²SCAN's shift from spin–orbit coupling, which nothing else has, and a glass's lie in the tails of its bands. Against 10 measured levels of dangling bonds at Si and SiC under SiO₂, HSE06 was 0.58 eV off on average (28% of the gap). That failed our check, as it did no better between like cases than predicting no change. On Si its +1/0 levels were on average 0.31 eV too low (28%), and its 0/−1 levels 0.13 eV too high (12%). On SiC those of a C adatom over a second-layer C, which may not be the measured centre, were 2.01 eV too high (62%). Against 46 measured levels of main-group defects in bulk crystals, placed in the middle of such stacks' channels, HSE06 gave a value for 43, and was 0.13 eV off on average (7% of the gap). That missed our marks, but beat predicting no change between like cases. Against 24 measured levels of transition metals placed likewise, HSE06 was 0.18 eV off on average (13% of the gap). That passed our check. Against 7 measured valence offsets of heterojunctions, HSE06 was 0.12 eV off on average (23% of their size). That missed our marks, but beat predicting no change between like cases. HSE06's isotropic hyperfine couplings were a median of 22% from 9 measured ones. That missed our marks, but beat predicting no change between like cases."], "members": [{"member": "0.7 Å into the In₀.₅Ga₀.₅P from interface 1, the (001) interface of GaAs under In₀.₅Ga₀.₅P (at P105, which was bonded to three Ga and one In)", "note": "In HSE06 these atoms have left their sites in the clean stack, by up to 1.6 Å: in charge −3, In113. The energies and levels of such a charge include that rearrangement. A cell of twice the area moves HSE06's energy of charge −1 by +0.25 eV, −2 by +0.17 eV and −3 by +0.16 eV, so the values aren't converged to better than that.", "HSE06": 0.65, "HISS": 0.9, "TASK": 0.53, "r²SCAN": 0.36}, {"member": "3.5 Å into the In₀.₅Ga₀.₅P from interface 1, the (001) interface of GaAs under In₀.₅Ga₀.₅P (at P125, which was bonded to two Ga and two In)", "note": "In HSE06 these atoms have left their sites in the clean stack, by up to 1.5 Å: in charge −2 and −3, In131. The energies and levels of such a charge include that rearrangement. A cell of twice the area moves HSE06's energy of charge −3 by +0.16 eV, so the values aren't converged to better than that.", "HSE06": 0.83, "HISS": 1.05, "TASK": 0.7, "r²SCAN": 0.55}, {"member": "6.3 Å into the In₀.₅Ga₀.₅P from interface 1, the (001) interface of GaAs under In₀.₅Ga₀.₅P (at P137, which was bonded to two Ga and two In)", "note": "In HSE06 these two charges are never the lowest together. In HSE06 these atoms have left their sites in the clean stack, by up to 1.5 Å: in charge −3, In145. The energies and levels of such a charge include that rearrangement.", "HSE06": 0.84, "HISS": 1.06, "TASK": 0.72, "r²SCAN": 0.56}], "agreement": {"margin": 0.05, "HISS against HSE06": {"on_each_member's_sign": {"agree": 3, "disagree": 0}, "on_each_pair's_order": {"agree": 2, "disagree": 0, "too_close_to_tell": 1}, "mean_difference": 0.23, "mean_absolute_difference_as_percent_of_the_mean_size": 29.7, "mean_absolute_difference_in_changes_between_members_as_percent_of_their_mean_size": 15.8}, "TASK against HSE06": {"on_each_member's_sign": {"agree": 3, "disagree": 0}, "on_each_pair's_order": {"agree": 2, "disagree": 0, "too_close_to_tell": 1}, "mean_difference": -0.123, "mean_absolute_difference_as_percent_of_the_mean_size": 15.9, "mean_absolute_difference_in_changes_between_members_as_percent_of_their_mean_size": 5.3}, "r²SCAN against HSE06": {"on_each_member's_sign": {"agree": 3, "disagree": 0}, "on_each_pair's_order": {"agree": 2, "disagree": 0, "too_close_to_tell": 1}, "mean_difference": -0.283, "mean_absolute_difference_as_percent_of_the_mean_size": 36.6, "mean_absolute_difference_in_changes_between_members_as_percent_of_their_mean_size": 5.3}}}, {"quantity": "the level 0/−1, in eV over the valence edge of GaAs", "methods_and_checks": ["Plane-wave PAW DFT, with waves that fade out about a cutoff of 510 eV and end at 561, the one k-point (¼, ¼, ¼) and 0.01 eV of Gaussian smearing. The meta-GGA r²SCAN and the screened hybrid HSE06 each relaxed all the atoms, at a fixed lattice. Each cell is a periodic stack of 200 to 350 atoms or so, and a charge's images are corrected for in a model of layered dielectrics. Each charge has the lowest form that a search found near that site with the charge kept at the defect. Where a level lies outside the stack's gap, one of its charges is only metastable, and may lie several eV over a form that gives its carrier to the bands. A layer's band edges are calculated apart, in the same functional on a k-mesh, and lined up by the potential at its inner atoms. They are the bulk material's, and lack a thin layer's confinement, though a monolayer's are those of the lone sheet. A crystal's have r²SCAN's shift from spin–orbit coupling, which nothing else has, and a glass's lie in the tails of its bands. Against 10 measured levels of dangling bonds at Si and SiC under SiO₂, HSE06 was 0.58 eV off on average (28% of the gap). That failed our check, as it did no better between like cases than predicting no change. On Si its +1/0 levels were on average 0.31 eV too low (28%), and its 0/−1 levels 0.13 eV too high (12%). On SiC those of a C adatom over a second-layer C, which may not be the measured centre, were 2.01 eV too high (62%). Against 46 measured levels of main-group defects in bulk crystals, placed in the middle of such stacks' channels, HSE06 gave a value for 43, and was 0.13 eV off on average (7% of the gap). That missed our marks, but beat predicting no change between like cases. Against 24 measured levels of transition metals placed likewise, HSE06 was 0.18 eV off on average (13% of the gap). That passed our check. Against 7 measured valence offsets of heterojunctions, HSE06 was 0.12 eV off on average (23% of their size). That missed our marks, but beat predicting no change between like cases. HSE06's isotropic hyperfine couplings were a median of 22% from 9 measured ones. That missed our marks, but beat predicting no change between like cases."], "members": [{"member": "0.7 Å into the In₀.₅Ga₀.₅P from interface 1, the (001) interface of GaAs under In₀.₅Ga₀.₅P (at P105, which was bonded to three Ga and one In)", "note": "In HSE06 these atoms have left their sites in the clean stack, by up to 1.6 Å: in charge −3, In113. The energies and levels of such a charge include that rearrangement. A cell of twice the area moves HSE06's energy of charge −1 by +0.25 eV, −2 by +0.17 eV and −3 by +0.16 eV, so the values aren't converged to better than that.", "HSE06": 0.7, "HISS": 0.94, "TASK": 0.67, "r²SCAN": 0.47}, {"member": "3.5 Å into the In₀.₅Ga₀.₅P from interface 1, the (001) interface of GaAs under In₀.₅Ga₀.₅P (at P125, which was bonded to two Ga and two In)", "note": "In HSE06 these atoms have left their sites in the clean stack, by up to 1.5 Å: in charge −2 and −3, In131. The energies and levels of such a charge include that rearrangement. A cell of twice the area moves HSE06's energy of charge −3 by +0.16 eV, so the values aren't converged to better than that.", "HSE06": 0.85, "HISS": 1.21, "TASK": 0.81, "r²SCAN": 0.62}, {"member": "6.3 Å into the In₀.₅Ga₀.₅P from interface 1, the (001) interface of GaAs under In₀.₅Ga₀.₅P (at P137, which was bonded to two Ga and two In)", "note": "In HSE06 these two charges are never the lowest together. In HSE06 these atoms have left their sites in the clean stack, by up to 1.5 Å: in charge −3, In145. The energies and levels of such a charge include that rearrangement.", "HSE06": 0.83, "HISS": 1.18, "TASK": 0.78, "r²SCAN": 0.6}], "agreement": {"margin": 0.05, "HISS against HSE06": {"on_each_member's_sign": {"agree": 3, "disagree": 0}, "on_each_pair's_order": {"agree": 2, "disagree": 0, "too_close_to_tell": 1}, "mean_difference": 0.317, "mean_absolute_difference_as_percent_of_the_mean_size": 39.9, "mean_absolute_difference_in_changes_between_members_as_percent_of_their_mean_size": 80.0}, "TASK against HSE06": {"on_each_member's_sign": {"agree": 3, "disagree": 0}, "on_each_pair's_order": {"agree": 2, "disagree": 0, "too_close_to_tell": 1}, "mean_difference": -0.04, "mean_absolute_difference_as_percent_of_the_mean_size": 5.0, "mean_absolute_difference_in_changes_between_members_as_percent_of_their_mean_size": 13.3}, "r²SCAN against HSE06": {"on_each_member's_sign": {"agree": 3, "disagree": 0}, "on_each_pair's_order": {"agree": 2, "disagree": 0, "too_close_to_tell": 1}, "mean_difference": -0.23, "mean_absolute_difference_as_percent_of_the_mean_size": 29.0, "mean_absolute_difference_in_changes_between_members_as_percent_of_their_mean_size": 0.0}}}, {"quantity": "the level −1/−2, in eV over the valence edge of GaAs", "methods_and_checks": ["Plane-wave PAW DFT, with waves that fade out about a cutoff of 510 eV and end at 561, the one k-point (¼, ¼, ¼) and 0.01 eV of Gaussian smearing. The meta-GGA r²SCAN and the screened hybrid HSE06 each relaxed all the atoms, at a fixed lattice. Each cell is a periodic stack of 200 to 350 atoms or so, and a charge's images are corrected for in a model of layered dielectrics. Each charge has the lowest form that a search found near that site with the charge kept at the defect. Where a level lies outside the stack's gap, one of its charges is only metastable, and may lie several eV over a form that gives its carrier to the bands. A layer's band edges are calculated apart, in the same functional on a k-mesh, and lined up by the potential at its inner atoms. They are the bulk material's, and lack a thin layer's confinement, though a monolayer's are those of the lone sheet. A crystal's have r²SCAN's shift from spin–orbit coupling, which nothing else has, and a glass's lie in the tails of its bands. Against 10 measured levels of dangling bonds at Si and SiC under SiO₂, HSE06 was 0.58 eV off on average (28% of the gap). That failed our check, as it did no better between like cases than predicting no change. On Si its +1/0 levels were on average 0.31 eV too low (28%), and its 0/−1 levels 0.13 eV too high (12%). On SiC those of a C adatom over a second-layer C, which may not be the measured centre, were 2.01 eV too high (62%). Against 46 measured levels of main-group defects in bulk crystals, placed in the middle of such stacks' channels, HSE06 gave a value for 43, and was 0.13 eV off on average (7% of the gap). That missed our marks, but beat predicting no change between like cases. Against 24 measured levels of transition metals placed likewise, HSE06 was 0.18 eV off on average (13% of the gap). That passed our check. Against 7 measured valence offsets of heterojunctions, HSE06 was 0.12 eV off on average (23% of their size). That missed our marks, but beat predicting no change between like cases. HSE06's isotropic hyperfine couplings were a median of 22% from 9 measured ones. That missed our marks, but beat predicting no change between like cases."], "members": [{"member": "0.7 Å into the In₀.₅Ga₀.₅P from interface 1, the (001) interface of GaAs under In₀.₅Ga₀.₅P (at P105, which was bonded to three Ga and one In)", "note": "In HSE06 these two charges are never the lowest together. In HSE06 these atoms have left their sites in the clean stack, by up to 1.6 Å: in charge −3, In113. The energies and levels of such a charge include that rearrangement. A cell of twice the area moves HSE06's energy of charge −1 by +0.25 eV, −2 by +0.17 eV and −3 by +0.16 eV, so the values aren't converged to better than that.", "HSE06": 1.29, "HISS": 1.53, "TASK": 1.21, "r²SCAN": 0.98}, {"member": "3.5 Å into the In₀.₅Ga₀.₅P from interface 1, the (001) interface of GaAs under In₀.₅Ga₀.₅P (at P125, which was bonded to two Ga and two In)", "note": "In HSE06 these two charges are never the lowest together. In HSE06 these atoms have left their sites in the clean stack, by up to 1.5 Å: in charge −2 and −3, In131. The energies and levels of such a charge include that rearrangement. A cell of twice the area moves HSE06's energy of charge −3 by +0.16 eV, so the values aren't converged to better than that.", "HSE06": 1.37, "HISS": 1.55, "TASK": 1.34, "r²SCAN": 1.05}, {"member": "6.3 Å into the In₀.₅Ga₀.₅P from interface 1, the (001) interface of GaAs under In₀.₅Ga₀.₅P (at P137, which was bonded to two Ga and two In)", "note": "In HSE06 these two charges are never the lowest together. In HSE06 these atoms have left their sites in the clean stack, by up to 1.5 Å: in charge −3, In145. The energies and levels of such a charge include that rearrangement.", "HSE06": 1.35, "HISS": 1.52, "TASK": 1.32, "r²SCAN": 1.03}], "agreement": {"margin": 0.05, "HISS against HSE06": {"on_each_member's_sign": {"agree": 3, "disagree": 0}, "on_each_pair's_order": {"agree": 0, "disagree": 0, "too_close_to_tell": 3}, "mean_difference": 0.197, "mean_absolute_difference_as_percent_of_the_mean_size": 14.7, "mean_absolute_difference_in_changes_between_members_as_percent_of_their_mean_size": 87.5}, "TASK against HSE06": {"on_each_member's_sign": {"agree": 3, "disagree": 0}, "on_each_pair's_order": {"agree": 2, "disagree": 0, "too_close_to_tell": 1}, "mean_difference": -0.0467, "mean_absolute_difference_as_percent_of_the_mean_size": 3.5, "mean_absolute_difference_in_changes_between_members_as_percent_of_their_mean_size": 62.5}, "r²SCAN against HSE06": {"on_each_member's_sign": {"agree": 3, "disagree": 0}, "on_each_pair's_order": {"agree": 1, "disagree": 0, "too_close_to_tell": 2}, "mean_difference": -0.317, "mean_absolute_difference_as_percent_of_the_mean_size": 23.7, "mean_absolute_difference_in_changes_between_members_as_percent_of_their_mean_size": 12.5}}}, {"quantity": "the level −1/−3, in eV over the valence edge of GaAs", "methods_and_checks": ["Plane-wave PAW DFT, with waves that fade out about a cutoff of 510 eV and end at 561, the one k-point (¼, ¼, ¼) and 0.01 eV of Gaussian smearing. The meta-GGA r²SCAN and the screened hybrid HSE06 each relaxed all the atoms, at a fixed lattice. Each cell is a periodic stack of 200 to 350 atoms or so, and a charge's images are corrected for in a model of layered dielectrics. Each charge has the lowest form that a search found near that site with the charge kept at the defect. Where a level lies outside the stack's gap, one of its charges is only metastable, and may lie several eV over a form that gives its carrier to the bands. A layer's band edges are calculated apart, in the same functional on a k-mesh, and lined up by the potential at its inner atoms. They are the bulk material's, and lack a thin layer's confinement, though a monolayer's are those of the lone sheet. A crystal's have r²SCAN's shift from spin–orbit coupling, which nothing else has, and a glass's lie in the tails of its bands. Against 10 measured levels of dangling bonds at Si and SiC under SiO₂, HSE06 was 0.58 eV off on average (28% of the gap). That failed our check, as it did no better between like cases than predicting no change. On Si its +1/0 levels were on average 0.31 eV too low (28%), and its 0/−1 levels 0.13 eV too high (12%). On SiC those of a C adatom over a second-layer C, which may not be the measured centre, were 2.01 eV too high (62%). Against 46 measured levels of main-group defects in bulk crystals, placed in the middle of such stacks' channels, HSE06 gave a value for 43, and was 0.13 eV off on average (7% of the gap). That missed our marks, but beat predicting no change between like cases. Against 24 measured levels of transition metals placed likewise, HSE06 was 0.18 eV off on average (13% of the gap). That passed our check. Against 7 measured valence offsets of heterojunctions, HSE06 was 0.12 eV off on average (23% of their size). That missed our marks, but beat predicting no change between like cases. HSE06's isotropic hyperfine couplings were a median of 22% from 9 measured ones. That missed our marks, but beat predicting no change between like cases."], "members": [{"member": "0.7 Å into the In₀.₅Ga₀.₅P from interface 1, the (001) interface of GaAs under In₀.₅Ga₀.₅P (at P105, which was bonded to three Ga and one In)", "note": "In HSE06 these atoms have left their sites in the clean stack, by up to 1.6 Å: in charge −3, In113. The energies and levels of such a charge include that rearrangement. A cell of twice the area moves HSE06's energy of charge −1 by +0.25 eV, −2 by +0.17 eV and −3 by +0.16 eV, so the values aren't converged to better than that.", "HSE06": 1.27, "HISS": 1.48, "TASK": 1.23, "r²SCAN": 0.99}, {"member": "3.5 Å into the In₀.₅Ga₀.₅P from interface 1, the (001) interface of GaAs under In₀.₅Ga₀.₅P (at P125, which was bonded to two Ga and two In)", "note": "In HSE06 these atoms have left their sites in the clean stack, by up to 1.5 Å: in charge −2 and −3, In131. The energies and levels of such a charge include that rearrangement. A cell of twice the area moves HSE06's energy of charge −3 by +0.16 eV, so the values aren't converged to better than that.", "HSE06": 1.35, "HISS": 1.53, "TASK": 1.34, "r²SCAN": 1.06}, {"member": "6.3 Å into the In₀.₅Ga₀.₅P from interface 1, the (001) interface of GaAs under In₀.₅Ga₀.₅P (at P137, which was bonded to two Ga and two In)", "note": "In HSE06 these atoms have left their sites in the clean stack, by up to 1.5 Å: in charge −3, In145. The energies and levels of such a charge include that rearrangement.", "HSE06": 1.34, "HISS": 1.52, "TASK": 1.33, "r²SCAN": 1.05}], "agreement": {"margin": 0.05, "HISS against HSE06": {"on_each_member's_sign": {"agree": 3, "disagree": 0}, "on_each_pair's_order": {"agree": 0, "disagree": 0, "too_close_to_tell": 3}, "mean_difference": 0.19, "mean_absolute_difference_as_percent_of_the_mean_size": 14.4, "mean_absolute_difference_in_changes_between_members_as_percent_of_their_mean_size": 37.5}, "TASK against HSE06": {"on_each_member's_sign": {"agree": 3, "disagree": 0}, "on_each_pair's_order": {"agree": 2, "disagree": 0, "too_close_to_tell": 1}, "mean_difference": -0.02, "mean_absolute_difference_as_percent_of_the_mean_size": 1.5, "mean_absolute_difference_in_changes_between_members_as_percent_of_their_mean_size": 37.5}, "r²SCAN against HSE06": {"on_each_member's_sign": {"agree": 3, "disagree": 0}, "on_each_pair's_order": {"agree": 2, "disagree": 0, "too_close_to_tell": 1}, "mean_difference": -0.287, "mean_absolute_difference_as_percent_of_the_mean_size": 21.7, "mean_absolute_difference_in_changes_between_members_as_percent_of_their_mean_size": 12.5}}}, {"quantity": "the level −2/−3, in eV over the valence edge of GaAs", "methods_and_checks": ["Plane-wave PAW DFT, with waves that fade out about a cutoff of 510 eV and end at 561, the one k-point (¼, ¼, ¼) and 0.01 eV of Gaussian smearing. The meta-GGA r²SCAN and the screened hybrid HSE06 each relaxed all the atoms, at a fixed lattice. Each cell is a periodic stack of 200 to 350 atoms or so, and a charge's images are corrected for in a model of layered dielectrics. Each charge has the lowest form that a search found near that site with the charge kept at the defect. Where a level lies outside the stack's gap, one of its charges is only metastable, and may lie several eV over a form that gives its carrier to the bands. A layer's band edges are calculated apart, in the same functional on a k-mesh, and lined up by the potential at its inner atoms. They are the bulk material's, and lack a thin layer's confinement, though a monolayer's are those of the lone sheet. A crystal's have r²SCAN's shift from spin–orbit coupling, which nothing else has, and a glass's lie in the tails of its bands. Against 10 measured levels of dangling bonds at Si and SiC under SiO₂, HSE06 was 0.58 eV off on average (28% of the gap). That failed our check, as it did no better between like cases than predicting no change. On Si its +1/0 levels were on average 0.31 eV too low (28%), and its 0/−1 levels 0.13 eV too high (12%). On SiC those of a C adatom over a second-layer C, which may not be the measured centre, were 2.01 eV too high (62%). Against 46 measured levels of main-group defects in bulk crystals, placed in the middle of such stacks' channels, HSE06 gave a value for 43, and was 0.13 eV off on average (7% of the gap). That missed our marks, but beat predicting no change between like cases. Against 24 measured levels of transition metals placed likewise, HSE06 was 0.18 eV off on average (13% of the gap). That passed our check. Against 7 measured valence offsets of heterojunctions, HSE06 was 0.12 eV off on average (23% of their size). That missed our marks, but beat predicting no change between like cases. HSE06's isotropic hyperfine couplings were a median of 22% from 9 measured ones. That missed our marks, but beat predicting no change between like cases."], "members": [{"member": "0.7 Å into the In₀.₅Ga₀.₅P from interface 1, the (001) interface of GaAs under In₀.₅Ga₀.₅P (at P105, which was bonded to three Ga and one In)", "note": "In HSE06 these two charges are never the lowest together. In HSE06 these atoms have left their sites in the clean stack, by up to 1.6 Å: in charge −3, In113. The energies and levels of such a charge include that rearrangement. A cell of twice the area moves HSE06's energy of charge −1 by +0.25 eV, −2 by +0.17 eV and −3 by +0.16 eV, so the values aren't converged to better than that.", "HSE06": 1.26, "HISS": 1.44, "TASK": 1.24, "r²SCAN": 1.0}, {"member": "3.5 Å into the In₀.₅Ga₀.₅P from interface 1, the (001) interface of GaAs under In₀.₅Ga₀.₅P (at P125, which was bonded to two Ga and two In)", "note": "In HSE06 these two charges are never the lowest together. In HSE06 these atoms have left their sites in the clean stack, by up to 1.5 Å: in charge −2 and −3, In131. The energies and levels of such a charge include that rearrangement. A cell of twice the area moves HSE06's energy of charge −3 by +0.16 eV, so the values aren't converged to better than that.", "HSE06": 1.32, "HISS": 1.51, "TASK": 1.33, "r²SCAN": 1.06}, {"member": "6.3 Å into the In₀.₅Ga₀.₅P from interface 1, the (001) interface of GaAs under In₀.₅Ga₀.₅P (at P137, which was bonded to two Ga and two In)", "note": "In HSE06 these two charges are never the lowest together. In HSE06 these atoms have left their sites in the clean stack, by up to 1.5 Å: in charge −3, In145. The energies and levels of such a charge include that rearrangement.", "HSE06": 1.33, "HISS": 1.52, "TASK": 1.33, "r²SCAN": 1.07}], "agreement": {"margin": 0.05, "HISS against HSE06": {"on_each_member's_sign": {"agree": 3, "disagree": 0}, "on_each_pair's_order": {"agree": 2, "disagree": 0, "too_close_to_tell": 1}, "mean_difference": 0.187, "mean_absolute_difference_as_percent_of_the_mean_size": 14.3, "mean_absolute_difference_in_changes_between_members_as_percent_of_their_mean_size": null}, "TASK against HSE06": {"on_each_member's_sign": {"agree": 3, "disagree": 0}, "on_each_pair's_order": {"agree": 2, "disagree": 0, "too_close_to_tell": 1}, "mean_difference": -0.00333, "mean_absolute_difference_as_percent_of_the_mean_size": 0.8, "mean_absolute_difference_in_changes_between_members_as_percent_of_their_mean_size": null}, "r²SCAN against HSE06": {"on_each_member's_sign": {"agree": 3, "disagree": 0}, "on_each_pair's_order": {"agree": 2, "disagree": 0, "too_close_to_tell": 1}, "mean_difference": -0.26, "mean_absolute_difference_as_percent_of_the_mean_size": 19.9, "mean_absolute_difference_in_changes_between_members_as_percent_of_their_mean_size": null}}}, {"quantity": "the formation energy of charge +1, in eV, with atoms exchanged with their elements and the Fermi level at the valence edge of GaAs", "methods_and_checks": ["Plane-wave PAW DFT, with waves that fade out about a cutoff of 510 eV and end at 561, the one k-point (¼, ¼, ¼) and 0.01 eV of Gaussian smearing. The meta-GGA r²SCAN and the screened hybrid HSE06 each relaxed all the atoms, at a fixed lattice. Each cell is a periodic stack of 200 to 350 atoms or so, and a charge's images are corrected for in a model of layered dielectrics. Each charge has the lowest form that a search found near that site with the charge kept at the defect. Where a level lies outside the stack's gap, one of its charges is only metastable, and may lie several eV over a form that gives its carrier to the bands. A layer's band edges are calculated apart, in the same functional on a k-mesh, and lined up by the potential at its inner atoms. They are the bulk material's, and lack a thin layer's confinement, though a monolayer's are those of the lone sheet. A crystal's have r²SCAN's shift from spin–orbit coupling, which nothing else has, and a glass's lie in the tails of its bands. Against 10 measured levels of dangling bonds at Si and SiC under SiO₂, HSE06 was 0.58 eV off on average (28% of the gap). That failed our check, as it did no better between like cases than predicting no change. On Si its +1/0 levels were on average 0.31 eV too low (28%), and its 0/−1 levels 0.13 eV too high (12%). On SiC those of a C adatom over a second-layer C, which may not be the measured centre, were 2.01 eV too high (62%). Against 46 measured levels of main-group defects in bulk crystals, placed in the middle of such stacks' channels, HSE06 gave a value for 43, and was 0.13 eV off on average (7% of the gap). That missed our marks, but beat predicting no change between like cases. Against 24 measured levels of transition metals placed likewise, HSE06 was 0.18 eV off on average (13% of the gap). That passed our check. Against 7 measured valence offsets of heterojunctions, HSE06 was 0.12 eV off on average (23% of their size). That missed our marks, but beat predicting no change between like cases. HSE06's isotropic hyperfine couplings were a median of 22% from 9 measured ones. That missed our marks, but beat predicting no change between like cases."], "members": [{"member": "0.7 Å into the In₀.₅Ga₀.₅P from interface 1, the (001) interface of GaAs under In₀.₅Ga₀.₅P (at P105, which was bonded to three Ga and one In)", "note": "In HSE06 these atoms have left their sites in the clean stack, by up to 1.6 Å: in charge −3, In113. The energies and levels of such a charge include that rearrangement. A cell of twice the area moves HSE06's energy of charge −1 by +0.25 eV, −2 by +0.17 eV and −3 by +0.16 eV, so the values aren't converged to better than that.", "HSE06": 2.5, "HISS": 2.7, "r²SCAN": 2.72}, {"member": "3.5 Å into the In₀.₅Ga₀.₅P from interface 1, the (001) interface of GaAs under In₀.₅Ga₀.₅P (at P125, which was bonded to two Ga and two In)", "note": "In HSE06 these atoms have left their sites in the clean stack, by up to 1.5 Å: in charge −2 and −3, In131. The energies and levels of such a charge include that rearrangement. A cell of twice the area moves HSE06's energy of charge −3 by +0.16 eV, so the values aren't converged to better than that.", "HSE06": 2.16, "HISS": 2.35, "r²SCAN": 2.37}, {"member": "6.3 Å into the In₀.₅Ga₀.₅P from interface 1, the (001) interface of GaAs under In₀.₅Ga₀.₅P (at P137, which was bonded to two Ga and two In)", "note": "In HSE06 these atoms have left their sites in the clean stack, by up to 1.5 Å: in charge −3, In145. The energies and levels of such a charge include that rearrangement.", "HSE06": 2.11, "HISS": 2.29, "r²SCAN": 2.31}], "agreement": {"margin": 0.05, "all methods": {"on_each_member's_sign": {"agree": 3, "disagree": 0}, "on_each_pair's_order": {"agree": 2, "disagree": 0, "too_close_to_tell": 1}}, "HISS against HSE06": {"on_each_member's_sign": {"agree": 3, "disagree": 0}, "on_each_pair's_order": {"agree": 2, "disagree": 0, "too_close_to_tell": 1}, "mean_difference": 0.19, "mean_absolute_difference_as_percent_of_the_mean_size": 8.4, "mean_absolute_difference_in_changes_between_members_as_percent_of_their_mean_size": 5.1}, "r²SCAN against HSE06": {"on_each_member's_sign": {"agree": 3, "disagree": 0}, "on_each_pair's_order": {"agree": 2, "disagree": 0, "too_close_to_tell": 1}, "mean_difference": 0.21, "mean_absolute_difference_as_percent_of_the_mean_size": 9.3, "mean_absolute_difference_in_changes_between_members_as_percent_of_their_mean_size": 5.1}}}, {"quantity": "the formation energy of charge 0, in eV, with atoms exchanged with their elements", "methods_and_checks": ["Plane-wave PAW DFT, with waves that fade out about a cutoff of 510 eV and end at 561, the one k-point (¼, ¼, ¼) and 0.01 eV of Gaussian smearing. The meta-GGA r²SCAN and the screened hybrid HSE06 each relaxed all the atoms, at a fixed lattice. Each cell is a periodic stack of 200 to 350 atoms or so, and a charge's images are corrected for in a model of layered dielectrics. Each charge has the lowest form that a search found near that site with the charge kept at the defect. Where a level lies outside the stack's gap, one of its charges is only metastable, and may lie several eV over a form that gives its carrier to the bands. A layer's band edges are calculated apart, in the same functional on a k-mesh, and lined up by the potential at its inner atoms. They are the bulk material's, and lack a thin layer's confinement, though a monolayer's are those of the lone sheet. A crystal's have r²SCAN's shift from spin–orbit coupling, which nothing else has, and a glass's lie in the tails of its bands. Against 10 measured levels of dangling bonds at Si and SiC under SiO₂, HSE06 was 0.58 eV off on average (28% of the gap). That failed our check, as it did no better between like cases than predicting no change. On Si its +1/0 levels were on average 0.31 eV too low (28%), and its 0/−1 levels 0.13 eV too high (12%). On SiC those of a C adatom over a second-layer C, which may not be the measured centre, were 2.01 eV too high (62%). Against 46 measured levels of main-group defects in bulk crystals, placed in the middle of such stacks' channels, HSE06 gave a value for 43, and was 0.13 eV off on average (7% of the gap). That missed our marks, but beat predicting no change between like cases. Against 24 measured levels of transition metals placed likewise, HSE06 was 0.18 eV off on average (13% of the gap). That passed our check. Against 7 measured valence offsets of heterojunctions, HSE06 was 0.12 eV off on average (23% of their size). That missed our marks, but beat predicting no change between like cases. HSE06's isotropic hyperfine couplings were a median of 22% from 9 measured ones. That missed our marks, but beat predicting no change between like cases."], "members": [{"member": "0.7 Å into the In₀.₅Ga₀.₅P from interface 1, the (001) interface of GaAs under In₀.₅Ga₀.₅P (at P105, which was bonded to three Ga and one In)", "note": "In HSE06 these atoms have left their sites in the clean stack, by up to 1.6 Å: in charge −3, In113. The energies and levels of such a charge include that rearrangement. A cell of twice the area moves HSE06's energy of charge −1 by +0.25 eV, −2 by +0.17 eV and −3 by +0.16 eV, so the values aren't converged to better than that.", "HSE06": 3.15, "HISS": 3.6, "r²SCAN": 3.08}, {"member": "3.5 Å into the In₀.₅Ga₀.₅P from interface 1, the (001) interface of GaAs under In₀.₅Ga₀.₅P (at P125, which was bonded to two Ga and two In)", "note": "In HSE06 these atoms have left their sites in the clean stack, by up to 1.5 Å: in charge −2 and −3, In131. The energies and levels of such a charge include that rearrangement. A cell of twice the area moves HSE06's energy of charge −3 by +0.16 eV, so the values aren't converged to better than that.", "HSE06": 2.99, "HISS": 3.4, "r²SCAN": 2.92}, {"member": "6.3 Å into the In₀.₅Ga₀.₅P from interface 1, the (001) interface of GaAs under In₀.₅Ga₀.₅P (at P137, which was bonded to two Ga and two In)", "note": "In HSE06 these atoms have left their sites in the clean stack, by up to 1.5 Å: in charge −3, In145. The energies and levels of such a charge include that rearrangement.", "HSE06": 2.95, "HISS": 3.35, "r²SCAN": 2.88}], "agreement": {"margin": 0.05, "all methods": {"on_each_member's_sign": {"agree": 3, "disagree": 0}, "on_each_pair's_order": {"agree": 2, "disagree": 0, "too_close_to_tell": 1}}, "HISS against HSE06": {"on_each_member's_sign": {"agree": 3, "disagree": 0}, "on_each_pair's_order": {"agree": 2, "disagree": 0, "too_close_to_tell": 1}, "mean_difference": 0.42, "mean_absolute_difference_as_percent_of_the_mean_size": 13.9, "mean_absolute_difference_in_changes_between_members_as_percent_of_their_mean_size": 25.0}, "r²SCAN against HSE06": {"on_each_member's_sign": {"agree": 3, "disagree": 0}, "on_each_pair's_order": {"agree": 2, "disagree": 0, "too_close_to_tell": 1}, "mean_difference": -0.07, "mean_absolute_difference_as_percent_of_the_mean_size": 2.3, "mean_absolute_difference_in_changes_between_members_as_percent_of_their_mean_size": 0.0}}}, {"quantity": "the formation energy of charge −1, in eV, with atoms exchanged with their elements and the Fermi level at the valence edge of GaAs", "methods_and_checks": ["Plane-wave PAW DFT, with waves that fade out about a cutoff of 510 eV and end at 561, the one k-point (¼, ¼, ¼) and 0.01 eV of Gaussian smearing. The meta-GGA r²SCAN and the screened hybrid HSE06 each relaxed all the atoms, at a fixed lattice. Each cell is a periodic stack of 200 to 350 atoms or so, and a charge's images are corrected for in a model of layered dielectrics. Each charge has the lowest form that a search found near that site with the charge kept at the defect. Where a level lies outside the stack's gap, one of its charges is only metastable, and may lie several eV over a form that gives its carrier to the bands. A layer's band edges are calculated apart, in the same functional on a k-mesh, and lined up by the potential at its inner atoms. They are the bulk material's, and lack a thin layer's confinement, though a monolayer's are those of the lone sheet. A crystal's have r²SCAN's shift from spin–orbit coupling, which nothing else has, and a glass's lie in the tails of its bands. Against 10 measured levels of dangling bonds at Si and SiC under SiO₂, HSE06 was 0.58 eV off on average (28% of the gap). That failed our check, as it did no better between like cases than predicting no change. On Si its +1/0 levels were on average 0.31 eV too low (28%), and its 0/−1 levels 0.13 eV too high (12%). On SiC those of a C adatom over a second-layer C, which may not be the measured centre, were 2.01 eV too high (62%). Against 46 measured levels of main-group defects in bulk crystals, placed in the middle of such stacks' channels, HSE06 gave a value for 43, and was 0.13 eV off on average (7% of the gap). That missed our marks, but beat predicting no change between like cases. Against 24 measured levels of transition metals placed likewise, HSE06 was 0.18 eV off on average (13% of the gap). That passed our check. Against 7 measured valence offsets of heterojunctions, HSE06 was 0.12 eV off on average (23% of their size). That missed our marks, but beat predicting no change between like cases. HSE06's isotropic hyperfine couplings were a median of 22% from 9 measured ones. That missed our marks, but beat predicting no change between like cases."], "members": [{"member": "0.7 Å into the In₀.₅Ga₀.₅P from interface 1, the (001) interface of GaAs under In₀.₅Ga₀.₅P (at P105, which was bonded to three Ga and one In)", "note": "In HSE06 these atoms have left their sites in the clean stack, by up to 1.6 Å: in charge −3, In113. The energies and levels of such a charge include that rearrangement. A cell of twice the area moves HSE06's energy of charge −1 by +0.25 eV, −2 by +0.17 eV and −3 by +0.16 eV, so the values aren't converged to better than that.", "HSE06": 3.85, "HISS": 4.54, "r²SCAN": 3.54}, {"member": "3.5 Å into the In₀.₅Ga₀.₅P from interface 1, the (001) interface of GaAs under In₀.₅Ga₀.₅P (at P125, which was bonded to two Ga and two In)", "note": "In HSE06 these atoms have left their sites in the clean stack, by up to 1.5 Å: in charge −2 and −3, In131. The energies and levels of such a charge include that rearrangement. A cell of twice the area moves HSE06's energy of charge −3 by +0.16 eV, so the values aren't converged to better than that.", "HSE06": 3.84, "HISS": 4.6, "r²SCAN": 3.55}, {"member": "6.3 Å into the In₀.₅Ga₀.₅P from interface 1, the (001) interface of GaAs under In₀.₅Ga₀.₅P (at P137, which was bonded to two Ga and two In)", "note": "In HSE06 these atoms have left their sites in the clean stack, by up to 1.5 Å: in charge −3, In145. The energies and levels of such a charge include that rearrangement.", "HSE06": 3.78, "HISS": 4.54, "r²SCAN": 3.48}], "agreement": {"margin": 0.05, "all methods": {"on_each_member's_sign": {"agree": 3, "disagree": 0}, "on_each_pair's_order": {"agree": 1, "disagree": 0, "too_close_to_tell": 2}}, "HISS against HSE06": {"on_each_member's_sign": {"agree": 3, "disagree": 0}, "on_each_pair's_order": {"agree": 1, "disagree": 0, "too_close_to_tell": 2}, "mean_difference": 0.737, "mean_absolute_difference_as_percent_of_the_mean_size": 19.3, "mean_absolute_difference_in_changes_between_members_as_percent_of_their_mean_size": null}, "r²SCAN against HSE06": {"on_each_member's_sign": {"agree": 3, "disagree": 0}, "on_each_pair's_order": {"agree": 2, "disagree": 0, "too_close_to_tell": 1}, "mean_difference": -0.3, "mean_absolute_difference_as_percent_of_the_mean_size": 7.8, "mean_absolute_difference_in_changes_between_members_as_percent_of_their_mean_size": null}}}, {"quantity": "the formation energy of charge −2, in eV, with atoms exchanged with their elements and the Fermi level at the valence edge of GaAs", "methods_and_checks": ["Plane-wave PAW DFT, with waves that fade out about a cutoff of 510 eV and end at 561, the one k-point (¼, ¼, ¼) and 0.01 eV of Gaussian smearing. The meta-GGA r²SCAN and the screened hybrid HSE06 each relaxed all the atoms, at a fixed lattice. Each cell is a periodic stack of 200 to 350 atoms or so, and a charge's images are corrected for in a model of layered dielectrics. Each charge has the lowest form that a search found near that site with the charge kept at the defect. Where a level lies outside the stack's gap, one of its charges is only metastable, and may lie several eV over a form that gives its carrier to the bands. A layer's band edges are calculated apart, in the same functional on a k-mesh, and lined up by the potential at its inner atoms. They are the bulk material's, and lack a thin layer's confinement, though a monolayer's are those of the lone sheet. A crystal's have r²SCAN's shift from spin–orbit coupling, which nothing else has, and a glass's lie in the tails of its bands. Against 10 measured levels of dangling bonds at Si and SiC under SiO₂, HSE06 was 0.58 eV off on average (28% of the gap). That failed our check, as it did no better between like cases than predicting no change. On Si its +1/0 levels were on average 0.31 eV too low (28%), and its 0/−1 levels 0.13 eV too high (12%). On SiC those of a C adatom over a second-layer C, which may not be the measured centre, were 2.01 eV too high (62%). Against 46 measured levels of main-group defects in bulk crystals, placed in the middle of such stacks' channels, HSE06 gave a value for 43, and was 0.13 eV off on average (7% of the gap). That missed our marks, but beat predicting no change between like cases. Against 24 measured levels of transition metals placed likewise, HSE06 was 0.18 eV off on average (13% of the gap). That passed our check. Against 7 measured valence offsets of heterojunctions, HSE06 was 0.12 eV off on average (23% of their size). That missed our marks, but beat predicting no change between like cases. HSE06's isotropic hyperfine couplings were a median of 22% from 9 measured ones. That missed our marks, but beat predicting no change between like cases."], "members": [{"member": "0.7 Å into the In₀.₅Ga₀.₅P from interface 1, the (001) interface of GaAs under In₀.₅Ga₀.₅P (at P105, which was bonded to three Ga and one In)", "note": "In HSE06 these atoms have left their sites in the clean stack, by up to 1.6 Å: in charge −3, In113. The energies and levels of such a charge include that rearrangement. A cell of twice the area moves HSE06's energy of charge −1 by +0.25 eV, −2 by +0.17 eV and −3 by +0.16 eV, so the values aren't converged to better than that.", "HSE06": 5.14, "HISS": 6.07, "r²SCAN": 4.53}, {"member": "3.5 Å into the In₀.₅Ga₀.₅P from interface 1, the (001) interface of GaAs under In₀.₅Ga₀.₅P (at P125, which was bonded to two Ga and two In)", "note": "In HSE06 these atoms have left their sites in the clean stack, by up to 1.5 Å: in charge −2 and −3, In131. The energies and levels of such a charge include that rearrangement. A cell of twice the area moves HSE06's energy of charge −3 by +0.16 eV, so the values aren't converged to better than that.", "HSE06": 5.21, "HISS": 6.15, "r²SCAN": 4.6}, {"member": "6.3 Å into the In₀.₅Ga₀.₅P from interface 1, the (001) interface of GaAs under In₀.₅Ga₀.₅P (at P137, which was bonded to two Ga and two In)", "note": "In HSE06 these atoms have left their sites in the clean stack, by up to 1.5 Å: in charge −3, In145. The energies and levels of such a charge include that rearrangement.", "HSE06": 5.12, "HISS": 6.06, "r²SCAN": 4.51}], "agreement": {"margin": 0.05, "all methods": {"on_each_member's_sign": {"agree": 3, "disagree": 0}, "on_each_pair's_order": {"agree": 2, "disagree": 0, "too_close_to_tell": 1}}, "HISS against HSE06": {"on_each_member's_sign": {"agree": 3, "disagree": 0}, "on_each_pair's_order": {"agree": 2, "disagree": 0, "too_close_to_tell": 1}, "mean_difference": 0.937, "mean_absolute_difference_as_percent_of_the_mean_size": 18.2, "mean_absolute_difference_in_changes_between_members_as_percent_of_their_mean_size": 11.1}, "r²SCAN against HSE06": {"on_each_member's_sign": {"agree": 3, "disagree": 0}, "on_each_pair's_order": {"agree": 2, "disagree": 0, "too_close_to_tell": 1}, "mean_difference": -0.61, "mean_absolute_difference_as_percent_of_the_mean_size": 11.8, "mean_absolute_difference_in_changes_between_members_as_percent_of_their_mean_size": 0.0}}}, {"quantity": "the formation energy of charge −3, in eV, with atoms exchanged with their elements and the Fermi level at the valence edge of GaAs", "methods_and_checks": ["Plane-wave PAW DFT, with waves that fade out about a cutoff of 510 eV and end at 561, the one k-point (¼, ¼, ¼) and 0.01 eV of Gaussian smearing. The meta-GGA r²SCAN and the screened hybrid HSE06 each relaxed all the atoms, at a fixed lattice. Each cell is a periodic stack of 200 to 350 atoms or so, and a charge's images are corrected for in a model of layered dielectrics. Each charge has the lowest form that a search found near that site with the charge kept at the defect. Where a level lies outside the stack's gap, one of its charges is only metastable, and may lie several eV over a form that gives its carrier to the bands. A layer's band edges are calculated apart, in the same functional on a k-mesh, and lined up by the potential at its inner atoms. They are the bulk material's, and lack a thin layer's confinement, though a monolayer's are those of the lone sheet. A crystal's have r²SCAN's shift from spin–orbit coupling, which nothing else has, and a glass's lie in the tails of its bands. Against 10 measured levels of dangling bonds at Si and SiC under SiO₂, HSE06 was 0.58 eV off on average (28% of the gap). That failed our check, as it did no better between like cases than predicting no change. On Si its +1/0 levels were on average 0.31 eV too low (28%), and its 0/−1 levels 0.13 eV too high (12%). On SiC those of a C adatom over a second-layer C, which may not be the measured centre, were 2.01 eV too high (62%). Against 46 measured levels of main-group defects in bulk crystals, placed in the middle of such stacks' channels, HSE06 gave a value for 43, and was 0.13 eV off on average (7% of the gap). That missed our marks, but beat predicting no change between like cases. Against 24 measured levels of transition metals placed likewise, HSE06 was 0.18 eV off on average (13% of the gap). That passed our check. Against 7 measured valence offsets of heterojunctions, HSE06 was 0.12 eV off on average (23% of their size). That missed our marks, but beat predicting no change between like cases. HSE06's isotropic hyperfine couplings were a median of 22% from 9 measured ones. That missed our marks, but beat predicting no change between like cases."], "members": [{"member": "0.7 Å into the In₀.₅Ga₀.₅P from interface 1, the (001) interface of GaAs under In₀.₅Ga₀.₅P (at P105, which was bonded to three Ga and one In)", "note": "In HSE06 these atoms have left their sites in the clean stack, by up to 1.6 Å: in charge −3, In113. The energies and levels of such a charge include that rearrangement. A cell of twice the area moves HSE06's energy of charge −1 by +0.25 eV, −2 by +0.17 eV and −3 by +0.16 eV, so the values aren't converged to better than that.", "HSE06": 6.4, "HISS": 7.5, "r²SCAN": 5.53}, {"member": "3.5 Å into the In₀.₅Ga₀.₅P from interface 1, the (001) interface of GaAs under In₀.₅Ga₀.₅P (at P125, which was bonded to two Ga and two In)", "note": "In HSE06 these atoms have left their sites in the clean stack, by up to 1.5 Å: in charge −2 and −3, In131. The energies and levels of such a charge include that rearrangement. A cell of twice the area moves HSE06's energy of charge −3 by +0.16 eV, so the values aren't converged to better than that.", "HSE06": 6.53, "HISS": 7.66, "r²SCAN": 5.66}, {"member": "6.3 Å into the In₀.₅Ga₀.₅P from interface 1, the (001) interface of GaAs under In₀.₅Ga₀.₅P (at P137, which was bonded to two Ga and two In)", "note": "In HSE06 these atoms have left their sites in the clean stack, by up to 1.5 Å: in charge −3, In145. The energies and levels of such a charge include that rearrangement.", "HSE06": 6.45, "HISS": 7.58, "r²SCAN": 5.58}], "agreement": {"margin": 0.05, "all methods": {"on_each_member's_sign": {"agree": 3, "disagree": 0}, "on_each_pair's_order": {"agree": 2, "disagree": 0, "too_close_to_tell": 1}}, "HISS against HSE06": {"on_each_member's_sign": {"agree": 3, "disagree": 0}, "on_each_pair's_order": {"agree": 2, "disagree": 0, "too_close_to_tell": 1}, "mean_difference": 1.12, "mean_absolute_difference_as_percent_of_the_mean_size": 17.3, "mean_absolute_difference_in_changes_between_members_as_percent_of_their_mean_size": 23.1}, "r²SCAN against HSE06": {"on_each_member's_sign": {"agree": 3, "disagree": 0}, "on_each_pair's_order": {"agree": 2, "disagree": 0, "too_close_to_tell": 1}, "mean_difference": -0.87, "mean_absolute_difference_as_percent_of_the_mean_size": 13.5, "mean_absolute_difference_in_changes_between_members_as_percent_of_their_mean_size": 0.0}}}]}